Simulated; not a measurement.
{"formula": "BaCu4S3", "space_group": "Cmcm", "property": "Seebeck coefficient against doping and temperature", "of": {"carriers": "electrons"}, "method": {"name": "Boltzmann equation at a constant relaxation time, on HSE06's bands with spin–orbit coupling, as our own script fitted them to its levels and r²SCAN's", "program": "The DFT code and BoltzTraP2 26.3.1", "known_error": "In our tests on 16 doped crystals with gaps under 1 eV in r²SCAN, it missed 66 measured coefficients by 20 μV/K in the median, and nine in ten by under 70. Our checks add no k-points between the lines that a note describes, so a value can occasionally be off by several times what they show, above all where many bands cross near an edge, as in a supercell."}, "notes": ["Each mass is that of one parabolic band with as many electrons and the same conductivity or Seebeck coefficient. Those are of the electrons alone, and count the undoped crystal's own among them.", "The values without an axis are for grains of all orientations side by side.", "While one sign of carrier conducts, the coefficient depends on how the relaxation time changes with energy, and not on its length. The second set of values has scattering in proportion to the density of states, which in doped crystals missed measurements by more, nearly always falling short, and sometimes had the wrong sign.", "The highest power factor is sought among the dopings of 10¹⁷ to 10²¹ per cm³ that give the coefficient the carriers' own sign, and leave the Fermi level within 0.5 eV of the gap.", "Doping only moves the Fermi level in the static crystal's bands, which is crude at 10²¹ per cm³. Phonon drag and polarons are left out, and whether the crystal can be so doped or so heated isn't calculated.", "The remaining notes are on the crystal's structure and ground state.", "r²SCAN puts Cu's and Ag's filled d levels too high, so such a compound's gap is typically 0.6 to 1.1 eV too narrow, and can close."], "caution": "Some of these results are doubtful; see the notes after them.", "structure": {"cell": {"a": 3.93, "b": 14.476, "c": 10.099}, "sites": [["Ba", "4c", 0, 0.2544, 0.25], ["Cu", "8f", 0, 0.092, 0.5218], ["Cu", "8f", 0, 0.5026, 0.1267], ["S", "4c", 0, 0.9422, 0.25], ["S", "8f", 0, 0.3504, 0.5513]], "relaxed_in": "r²SCAN", "starting_structure": "a measured one from the Crystallography Open Database"}, "values": {"net_doping_per_cm3": [1e+18, 1e+19, 1e+20, 1e+21], "seebeck_coefficient_microvolt_per_K": {"300 K": [-364, -178, -54, null], "600 K": [-457, -263, -102, null], "900 K": [-480, -318, -143, null]}, "seebeck_coefficient_with_scattering_by_density_of_states_microvolt_per_K": {"300 K": [-316, null, -27, null], "600 K": [-403, -211, -57, null], "900 K": [-440, -258, -86, null]}, "seebeck_coefficient_by_axis_microvolt_per_K": {"a": {"300 K": [-366, -180, -54, null], "600 K": [-458, -265, -103, null], "900 K": [-424, -318, -143, null]}, "b": {"300 K": [-364, -177, -51, null], "600 K": [-453, -259, -96, null], "900 K": [-490, -309, -131, null]}, "c": {"300 K": [null, null, -55, null], "600 K": [-457, -264, -105, null], "900 K": [-505, -321, -148, null]}}, "conductivity_over_relaxation_time_1e18_per_ohm_m_s": {"300 K": [0.079, 0.77, 6.7, null], "600 K": [0.073, 0.72, 6.5, null], "900 K": [0.072, 0.67, 6.1, null]}, "conductivity_over_relaxation_time_by_axis_1e18_per_ohm_m_s": {"a": {"300 K": [0.062, 0.61, 5.4, null], "600 K": [0.058, 0.58, 5.2, null], "900 K": [0.06, 0.54, 4.9, null]}, "b": {"300 K": [0.053, 0.52, 4.4, null], "600 K": [0.049, 0.48, 4.2, null], "900 K": [0.046, 0.43, 3.8, null]}, "c": {"300 K": [null, 1.2, 10, null], "600 K": [0.11, 1.1, 10, null], "900 K": [0.11, 1.0, 9.7, null]}}, "undoped_seebeck_coefficient_microvolt_per_K": {"600 K": -98, "900 K": -73}, "undoped_seebeck_coefficient_with_scattering_by_density_of_states_microvolt_per_K": {"600 K": -463, "900 K": -330}, "undoped_seebeck_coefficient_by_axis_microvolt_per_K": {"a": {"600 K": 392, "900 K": 290}, "b": {"600 K": -439, "900 K": -332}, "c": {"600 K": -608, "900 K": -444}}, "undoped_conductivity_over_relaxation_time_1e18_per_ohm_m_s": {"600 K": 0.0007, "900 K": 0.022}, "undoped_conductivity_over_relaxation_time_by_axis_1e18_per_ohm_m_s": {"a": {"600 K": 0.001, "900 K": 0.031}, "b": {"600 K": 0.00035, "900 K": 0.011}, "c": {"600 K": 0.00073, "900 K": 0.023}}, "undoped_carriers_of_each_sign_per_cm3": {"600 K": 5500000000000000.0, "900 K": 1.8e+17}, "fermi_level_above_the_conduction_band_bottom_eV": {"300 K": [-0.04, 0.03, 0.19, null], "600 K": [-0.15, -0.02, 0.18, null], "900 K": [-0.27, -0.08, 0.15, null]}, "conductivity_mass_in_electron_masses": {"300 K": [0.36, 0.36, 0.42, null], "600 K": [0.38, 0.39, 0.43, null], "900 K": [0.41, 0.42, 0.46, null]}, "seebeck_mass_in_electron_masses": {"300 K": [0.37, 0.37, 0.39, null], "600 K": [0.38, 0.38, 0.4, null], "900 K": [0.39, 0.39, 0.41, null]}, "highest_power_factor_over_relaxation_time_1e10_W_per_m_K2_s": {"300 K": 2.6, "600 K": 7.0, "900 K": 13}, "doping_at_that_power_factor_per_cm3": {"300 K": 2e+19, "600 K": 6e+19, "900 K": 1e+20}, "seebeck_coefficient_at_that_power_factor_microvolt_per_K": {"300 K": -133, "600 K": -136, "900 K": -138}, "gap_of_these_bands_eV": 0.88}, "ground_state": {"method": "r²SCAN", "program": "dft", "energy_above_hull_meV_per_atom": 9, "magnetic_order": "none"}, "notes_on_the_results": {"notes": ["The bands are r²SCAN's, corrected by a fit to HSE06's own levels at 39 k-points. Near the edges the fit misses a point that is left out of it by about 5 meV, on average.", "The bands have a gap of 0.88 eV, against a gap of 0.19 eV in r²SCAN with spin–orbit coupling. HSE06 was made self-consistent on a thin k-mesh, which can widen a narrow gap by about 0.05 eV.", "Within 0.3 eV of their bottom, the conduction bands have minima at the zone-boundary point k = (0, 1, 0) (one valley). Here k is in the reciprocal axes of the conventional cell. Valleys with a barrier of under 15 meV between them count as one. Where two bands cross, the interpolation can make the crossing look like a valley.", "The sums count the calculated bands' states within 1.2 eV of the band edges, with BoltzTraP2's limit on the Fermi function's argument (fd._FD_XMAX) set to 60. For the second set, our script finds the mean squared velocity at each energy in bins of 0.005 meV, on up to eight randomly shifted k-meshes.", "BoltzTraP2 interpolated the bands from 365 k-points that symmetry leaves distinct, and misses further points near the edges by about 1 meV. The crystal's lattice planes lie up to 10.1 Å apart, so each k-point near a band edge was put on a line of 12 across the zone, at right angles to those planes. As a check, the sums were repeated with lines of half as many, and with a Fourier series that is smoother from one line to the next, each time with other random shifts. That changes the given tables of Seebeck coefficients and conductivities by 5% or less, with a coefficient's size taken as at least 86 μV/K and at most 500. Any that it changes by over 5%, or doesn't give, is null, as is an axis's coefficient wherever its conductivity is. So is any mass or power factor that rests on one, or itself changes by over 10%, or whose best doping isn't settled.", "The undoped crystal's own electrons and holes change the coefficient by 10 μV/K or more up to 10¹⁸ per cm³ at 900 K, and the second set's often at heavier doping and lower temperature too. Those values hang on the gap, and on giving electrons and holes the same relaxation time.", "The undoped values hang on the gap, and the coefficient above all on the assumption that electrons and holes have the same relaxation time. At 600 K they hold only for a perfect crystal, since a real one's defects can outnumber so few carriers. At 300 K so few carriers cross the gap that they aren't given.", "A Seebeck coefficient is also null where the Fermi level would lie over 0.5 eV beyond the gap, which wasn't calculated."]}, "run_times": {"this_property": ["r²SCAN+SOC single point with band energies, 10 runs (16 atoms, 81 k-points): from 19 s (bands at 9 k-points) to 1.7 min (bands at 72 k-points) on 16 vCPUs, summing to 6.9 min.", "Gaussian-process model of a hybrid's correction to the bands, 3 runs: 1 to 2 s each on 4 vCPUs (AMD EPYC), summing to 5 s.", "HSE06+SOC single point with band energies, 5 runs (16 atoms, 20 k-points, bands at 6 k-points, light settings): 1.8 to 4.9 min each on 32 vCPUs, summing to 14 min.", "BoltzTraP2, band interpolation and Boltzmann transport, 3 runs (16 atoms, 10 bands): from 26 s (285 irreducible k-points) to 29 s (365 irreducible k-points) on 4 vCPUs (AMD EPYC), summing to 83 s.", "BoltzTraP2, band interpolation and search for valleys (16 atoms, 10 bands, 153 irreducible k-points): 7 s on 4 vCPUs (AMD EPYC).", "Together these used 9.2 vCPU-hours."]}}